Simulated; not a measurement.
{"material": "amorphous Si₆₀B₃₀Al₁₀ oxynitride with 17% N", "family": "silicate glasses and oxynitrides", "design": {"base": "Si", "second": "Al", "second_percent": 10, "third": "B", "third_percent": 30, "fourth": null, "fourth_percent": 0, "nitrogen": 17}, "nominal_atomic_percent": {"Al": 3.76, "B": 11.28, "N": 10.61, "O": 51.79, "Si": 22.56}, "method": "One cell of this glass, which learned potentials quenched from the melt and DFT then relaxed. One cell's values scatter about the glass's. Springs kept the hot anions from pairing. So fast a quench leaves more disorder than a real glass has, and the composition may really crystallise or unmix. VASP then calculated the cells in r²SCAN+rVV10 at one k-point, without spin. A cell counts as relaxed if no force is over 0.15 eV/Å. A learned potential proposes how the ions follow a strain or a field, and directions in which it slides are pinned. That can leave one cell's modulus a fifth too high. The moduli are Voigt's averages, an upper bound. Neighbours are counted within 1.32 times the cation's usual distance to its three nearest anions, and their means are over the cations. The mean bond length averages each kind of bond's median. The formation energy is from the elements' crystals and molecules, whose runs had their own cutoff and k-meshes, with no correction. The electrons' responses are plain r²SCAN's. The spectrum is of independent electrons on a finer mesh, with the empty bands raised by HSE06's shift. Tauc's line is fitted where α is 30,000 to 200,000 per cm, and no gap is given where it ends well below the cells' lowest transitions. The index is at 633 nm, from ε∞ in a finite field, with that spectrum's dispersion.", "check_against_measurements": {"summary": "Against measurements on dense films and bulk glasses of oxides and oxynitrides, this method's mean error, and its root-mean-square error in a change, were: density 1% low and 5% (45 cases); Young's modulus 18% low and 21% (29 cases); index 1% high and 3% (34 cases); dielectric constant κ 3% low and 37% (76 cases); Tauc gap 13% low and 23% (31 cases, and 1 with no value). Over amorphous materials of all sorts, they were 1% high and 2% for 50 bond lengths, and 1% high and 13% for 53 coordination numbers. No formation energy or thermal conductivity was compared.", "properties": {"density": {"bar": "met", "least_change_taken_as_resolved": "12%"}, "Young's modulus": {"bar": "missed, with an error in a change of 21% (23% among films), against a bar of 11% and 64% for predicting no change", "least_change_taken_as_resolved": "26%"}, "refractive index": {"bar": "missed, with an error in a change of 4.1% among films, against a bar of 3.5% and 19% for predicting no change", "least_change_taken_as_resolved": "7%"}, "dielectric constant κ": {"bar": "missed, with an error in a change of 37% (45% among films), against a bar of 15% and 90% for predicting no change", "least_change_taken_as_resolved": "45%"}, "Tauc gap": {"bar": "missed, with an error in a change of 23%, against a bar of 9% and 39% for predicting no change", "least_change_taken_as_resolved": "26%"}, "mean bond length": {"bar": "missed, with an error in a change of 2.7% among films, against a bar of 2% and 22% for predicting no change", "least_change_taken_as_resolved": "4%"}, "mean coordination number": {"bar": "missed, with an error in a change of 13% (15% among films), against a bar of 10% and 69% for predicting no change", "least_change_taken_as_resolved": "17%"}}}, "caution": "Some of these results are doubtful; see the notes after them.", "atoms_in_the_cell": {"Al": 4, "B": 11, "N": 11, "O": 52, "Si": 23}, "density_g_per_cm3": 2.303, "youngs_modulus_gpa": 84.669, "mean_coordination": 3.658, "mean_bond_length_angstrom": 1.596, "formation_energy_ev_per_atom": -2.482, "bulk_modulus_gpa": 53.463, "shear_modulus_gpa": 34.25, "failures": [], "structure_from_the_learned_potential": {"cubic_cell_side_angstrom": 11.036, "positions_angstrom": {"Al": [[6.251, 7.03, 4.569], [10.614, 6.137, 2.019], [0.092, 4.232, 6.075], [6.015, 8.361, 1.7]], "B": [[8.694, 8.999, 7.313], [4.611, 2.469, 4.541], [3.789, 2.124, 7.261], [0.935, 7.075, 10.398], [7.036, 3.235, 4.704], [8.571, 7.715, 6.009], [9.109, 4.073, 3.247], [5.898, 3.511, 7.025], [6.472, 0.803, 4.444], [7.517, 10.798, 8.124], [2.579, 4.36, 7.295]], "N": [[9.289, 7.702, 7.328], [7.804, 6.672, 5.458], [8.513, 9.206, 5.871], [6.879, 3.902, 6.03], [0.294, 3.477, 10.229], [2.901, 10.487, 0.428], [1.433, 5.122, 6.825], [7.998, 9.621, 8.432], [6.031, 2.173, 4.384], [8.094, 3.587, 3.855], [3.417, 5.291, 8.001]], "O": [[7.681, 8.654, 1.064], [4.111, 3.735, 4.376], [7.81, 0.526, 4.567], [5.059, 2.422, 6.866], [0.437, 2.656, 5.443], [6.894, 8.11, 3.244], [4.284, 4.38, 10.372], [3.425, 9.891, 5.682], [8.511, 1.793, 0.277], [5.793, 4.124, 8.235], [3.199, 5.723, 2.831], [8.887, 10.184, 10.81], [2.664, 7.778, 7.068], [2.036, 2.079, 1.003], [4.982, 7.739, 5.533], [1.941, 10.041, 8.935], [7.781, 5.662, 7.917], [9.625, 0.897, 9.111], [5.288, 7.152, 0.728], [8.246, 3.122, 9.073], [3.133, 10.663, 3.189], [9.544, 4.772, 6.152], [9.007, 4.525, 0.077], [5.573, 10.795, 4.451], [10.941, 0.859, 0.269], [4.724, 3.824, 1.894], [9.104, 9.632, 3.287], [3.492, 0.859, 7.725], [9.509, 2.032, 6.855], [0.897, 6.849, 2.755], [6.581, 3.478, 0.107], [10.298, 0.156, 5.188], [1.226, 8.315, 10.879], [7.296, 0.997, 7.881], [2.039, 1.397, 9.774], [2.99, 8.275, 2.015], [4.49, 1.836, 0.107], [5.125, 9.801, 1.785], [8.567, 7.495, 9.917], [5.69, 5.721, 3.595], [10.162, 4.547, 2.658], [2.75, 3.008, 7.237], [5.423, 6.536, 9.229], [10.096, 5.585, 8.951], [0.12, 6.151, 0.158], [0.81, 0.759, 7.292], [9.256, 7.095, 2.358], [1.389, 6.708, 9.18], [3.7, 8.367, 9.951], [6.269, 8.923, 10.116], [2.561, 7.689, 4.52], [3.678, 1.48, 4.84]], "Si": [[3.537, 9.791, 1.898], [4.751, 5.089, 8.981], [2.431, 9.293, 10.297], [2.144, 6.41, 7.756], [3.052, 1.123, 0.162], [2.021, 0.49, 8.307], [7.908, 8.936, 10.335], [8.923, 10.4, 4.731], [3.952, 10.944, 4.568], [3.476, 8.247, 5.717], [8.401, 8.381, 2.548], [2.419, 7.119, 3.027], [8.729, 1.877, 8.215], [8.902, 6.608, 8.578], [9.466, 0.629, 10.707], [5.155, 7.726, 10.272], [4.469, 4.792, 3.177], [0.844, 2.146, 10.908], [5.004, 3.396, 0.393], [8.008, 5.205, 6.348], [8.085, 3.249, 10.711], [10.84, 1.362, 6.129], [10.434, 4.814, 10.321]]}}, "structure_relaxed_by_dft": {"cubic_cell_side_angstrom": 11.026, "positions_angstrom": {"Al": [[6.249, 7.035, 4.572], [10.597, 6.126, 2.017], [0.099, 4.242, 6.045], [6.006, 8.362, 1.698]], "B": [[8.716, 8.994, 7.313], [4.6, 2.471, 4.554], [3.79, 2.114, 7.238], [0.932, 7.058, 10.397], [7.022, 3.233, 4.693], [8.577, 7.714, 6.004], [9.098, 4.068, 3.249], [5.905, 3.507, 7.027], [6.461, 0.81, 4.438], [7.501, 10.757, 8.104], [2.584, 4.349, 7.271]], "N": [[9.3, 7.693, 7.326], [7.805, 6.676, 5.447], [8.528, 9.214, 5.874], [6.877, 3.903, 6.027], [0.325, 3.483, 10.199], [2.886, 10.476, 0.433], [1.436, 5.122, 6.809], [8.017, 9.598, 8.437], [6.013, 2.174, 4.38], [8.073, 3.573, 3.835], [3.422, 5.277, 7.987]], "O": [[7.665, 8.66, 1.056], [4.097, 3.737, 4.388], [7.803, 0.532, 4.557], [5.063, 2.418, 6.862], [0.432, 2.669, 5.413], [6.885, 8.106, 3.24], [4.27, 4.377, 10.371], [3.405, 9.879, 5.689], [8.496, 1.784, 0.264], [5.793, 4.104, 8.247], [3.173, 5.711, 2.832], [8.9, 10.167, 10.803], [2.664, 7.766, 7.084], [2.049, 2.092, 1.006], [4.979, 7.737, 5.543], [1.92, 10.03, 8.924], [7.772, 5.659, 7.905], [9.624, 0.896, 9.097], [5.28, 7.151, 0.731], [8.232, 3.116, 9.053], [3.13, 10.66, 3.192], [9.547, 4.782, 6.135], [9.005, 4.51, 0.078], [5.561, 10.786, 4.463], [10.942, 0.867, 0.273], [4.72, 3.823, 1.905], [9.096, 9.624, 3.277], [3.488, 0.852, 7.723], [9.492, 2.021, 6.831], [0.882, 6.865, 2.742], [6.573, 3.488, 0.107], [10.296, 0.16, 5.163], [1.203, 8.308, 10.863], [7.298, 0.971, 7.865], [2.038, 1.389, 9.765], [2.998, 8.267, 2.029], [4.493, 1.833, 0.113], [5.12, 9.805, 1.775], [8.563, 7.481, 9.913], [5.665, 5.729, 3.608], [10.164, 4.547, 2.672], [2.748, 2.997, 7.198], [5.415, 6.528, 9.222], [10.086, 5.573, 8.944], [0.115, 6.135, 0.168], [0.805, 0.775, 7.278], [9.24, 7.089, 2.33], [1.396, 6.669, 9.191], [3.685, 8.355, 9.946], [6.258, 8.923, 10.098], [2.555, 7.67, 4.531], [3.666, 1.48, 4.867]], "Si": [[3.531, 9.788, 1.9], [4.749, 5.077, 8.976], [2.416, 9.286, 10.288], [2.147, 6.39, 7.76], [3.052, 1.121, 0.166], [2.011, 0.489, 8.295], [7.906, 8.931, 10.312], [8.917, 10.397, 4.718], [3.938, 10.933, 4.58], [3.466, 8.236, 5.731], [8.388, 8.376, 2.535], [2.406, 7.116, 3.032], [8.721, 1.868, 8.197], [8.898, 6.6, 8.569], [9.47, 0.625, 10.696], [5.146, 7.722, 10.259], [4.451, 4.792, 3.185], [0.854, 2.155, 10.903], [4.997, 3.398, 0.401], [8.005, 5.206, 6.331], [8.071, 3.243, 10.691], [10.829, 1.371, 6.103], [10.43, 4.802, 10.309]]}}, "notes_on_the_results": {"known_limit": "Over the 6 cells of amorphous Si₆₀B₃₀Al₁₀ oxynitride with 17% N, 4 of the 68 B atoms have only two neighbours. The learned potential's fast quench often leaves such atoms, so boron's coordination here, and the properties that depend on it, needn't be a real glass's."}, "run_times": ["melt and quench on the learned potential PET-MAD-S 1.6 (with VASP's single points, to correct its pressure), 6 runs (96 to 101 atoms): 5,562 to 8,901 s each on 4 vCPUs (AMD EPYC, Intel Xeon).", "r²SCAN+rVV10 relaxation in VASP, 6 runs (96 to 101 atoms): 171 to 415 s each on 16 vCPUs (AMD EPYC, Intel Xeon).", "r²SCAN response to a field in VASP, 4 runs (96 to 101 atoms): 456 to 1,747 s each on 16 vCPUs (AMD EPYC, Intel Xeon).", "r²SCAN response to a field in VASP (again, by damped steps, as the Born charges had missed their sum rule), 2 runs (101 atoms): 1,182 to 2,416 s each on 16 vCPUs (AMD EPYC).", "r²SCAN+rVV10 force constants in VASP, 4 runs (96 to 101 atoms): 378 to 687 s each on 16 vCPUs (AMD EPYC).", "r²SCAN+rVV10 elastic constants in VASP, 6 runs (96 to 101 atoms): 683 to 1,317 s each on 16 vCPUs (AMD EPYC, Intel Xeon).", "HSE06 levels in VASP, 4 runs (96 to 101 atoms): 100 to 133 s each on 16 vCPUs (AMD EPYC).", "r²SCAN optical spectrum in VASP, 4 runs (96 to 101 atoms): 382 to 510 s each on 16 vCPUs (AMD EPYC, Intel Xeon)."]}